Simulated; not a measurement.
{"material": "amorphous SiO₂/largely crystalline HfO₂ with an oxide layer of 50% Ge and 50% Li, at 3.6×10¹⁴ cations/cm²", "family": "thinner and thicker dipole layers between amorphous silica and largely crystalline hafnia", "design": {"dopant": "Li", "codopant": "Ge", "share": 50, "cations": 4}, "added_cations_1e14_per_cm2": {"Ge": 1.81, "Li": 1.81}, "method": "Learned potentials made this structure. NEP89 quenched the two films, and PET-MAD relaxed them, and then, with every mass set to 25 u, melted the middle of the stack at 5000 K, held it at 3200 K for 4.5 ps, cooled it to 1400 K in 9 ps and then to 100 K, and relaxed it. r²SCAN at 500 eV (PAW, Γ point, dipole correction) then relaxed it for up to 12 steps, towards 0.12 eV/Å. Atoms tagged 0 stayed where the potentials put them, and those tagged 2 moved as one body. The undoped stacks' and crystalline oxides' values were calculated beforehand in the DFT code, with the same PAW files. A threshold shift is the vacuum step of a blank, which is the same stack with a layer of HfO₂, less this stack's. The blank's layer has as many cations as this one. What HSE06 adds to the blank is taken from a blank with eight. No cell was tested for whether bonds still join the silica to the hafnia.", "check_against_measurements": "At this dose the method failed its check. With La, Al and Y, mean shifts from the blank were 0.165 V off, where predicting no shift gives 0.166, though the three came out in the measured order. From the stack with no layer, which wasn't the check's zero, they were 0.05 V off. The measured values were interpolated or scaled from other doses, and the other elements and quantities are unchecked at this one. No measured shift was compared for Ge. No measured shift was compared for Li.", "limits": "There is no silicon channel, gate metal or fixed charge, and the layer was put at the interface by hand. The potentials have no explicit long-range electrostatics. PET-MAD's energies favour large dipoles more than r²SCAN's do, so it probably exaggerates differences between layers. The slab's free faces can set its gap. The melt's height is fixed by an assumed volume for each oxide, which the added thickness mostly repeats.", "note": "This is one small glass. Its step scatters from glass to glass by 0.6 to 1.2 V, depending on the layer, so only the mean of many is a prediction. A state's shares are as the DFT code divides it among the atoms, and another division would give other shares.", "zero_of_the_shifts": "The blank only adds HfO₂ to HfO₂, which should shift nothing, yet its vacuum step lies 0.21 ± 0.05 V from that of the stack with no layer, for an unknown cause. So the zero of these shifts is unsure by about that much, and those from the blank were mostly more negative than the measured ones.", "threshold_shift_of_all_cells_V": {"mean": -0.476, "standard_error": 0.076, "cells": 126, "mean_from_the_stack_with_no_layer": -0.257}, "r2SCAN": {"vacuum_step_hafnia_less_silica_eV": -0.681, "slab_gap_eV": 3.396, "highest_filled_state_shares": {"O": 0.93, "Si": 0.04, "Hf": 0.01, "Ge": 0.0, "Li": 0.02}, "lowest_empty_state_shares": {"O": 0.55, "Si": 0.17, "Hf": 0.0, "Ge": 0.27, "Li": 0.0}, "threshold_shift_V": -0.931, "largest_force_left_eV_per_angstrom": 0.064, "dopants": {"Ge": {"effective_coordination_number": 3.78, "oxygen_bond_angstrom": 1.752, "share_of_its_oxygens_on_Si": 1.0, "share_of_its_oxygens_on_Hf": 0.12}, "Li": {"effective_coordination_number": 2.09, "oxygen_bond_angstrom": 1.925, "share_of_its_oxygens_on_Si": 0.75, "share_of_its_oxygens_on_Hf": 0.5}}, "Si_O_Si_bridges": 40, "oxygens_on_one_Si": 16, "O_O_bonds": 0}, "structure_from_the_learned_potentials": {"cell_angstrom": [10.5, 10.5, 27.0], "elements": "O O O O O O Si O O O O Si O Si O O O O O O Si Si O O O Si O O Si Si O O Si O O O Si Si O O O Si O Si O Si O O O O O Si Si Si O O Si Si O Si O Si O Si O O O Si O O O Si O Hf Hf O O Hf O Hf Hf O O Hf O O Hf O O O O O Hf Hf Hf O O O O O O Hf O Hf O O O Hf O Hf O Hf Hf Hf O O Hf O O O O O O Hf O O O O O O O O Hf O O O Hf Hf O O Hf Hf O O Ge O O O Li Li O Ge O", "tags": "011100101001001010101011100101000010110010110100011001110010010011011101122211221122222221111111222122221222111221111121211112221121122121222111111111111", "positions_angstrom": [[5.513, 0.102, 5.424], [10.174, 0.13, 9.479], [10.248, 4.467, 12.392], [6.014, 7.783, 10.549], [1.048, 9.253, 6.188], [4.401, 6.578, 8.312], [4.381, 3.329, 9.585], [0.268, 1.223, 5.383], [6.406, 2.076, 11.696], [9.171, 1.807, 7.369], [7.974, 6.078, 5.255], [6.106, 3.637, 12.112], [6.774, 4.021, 6.233], [9.333, 6.546, 7.997], [6.209, 0.118, 10.004], [2.059, 8.61, 8.502], [8.473, 8.714, 10.783], [5.366, 3.629, 8.315], [9.33, 6.558, 9.606], [2.837, 3.448, 8.875], [4.92, 7.74, 9.342], [8.251, 4.642, 6.034], [1.807, 3.5, 11.272], [6.837, 9.767, 12.483], [8.778, 5.607, 14.254], [6.03, 10.327, 8.438], [4.247, 4.987, 6.27], [5.238, 8.913, 14.43], [10.263, 1.562, 8.522], [1.191, 9.747, 9.575], [8.074, 7.434, 7.442], [4.642, 2.486, 6.016], [9.298, 1.867, 5.749], [9.106, 3.44, 5.312], [3.441, 4.939, 16.042], [2.879, 0.58, 5.923], [5.342, 1.016, 11.085], [8.846, 4.312, 13.193], [4.71, 0.629, 7.898], [7.489, 8.835, 5.328], [5.578, 3.669, 13.634], [4.408, 0.924, 6.308], [9.96, 7.102, 12.214], [5.568, 10.168, 13.478], [7.22, 0.104, 7.385], [1.372, 4.464, 12.529], [5.75, 8.758, 8.201], [9.016, 5.047, 7.423], [2.831, 7.26, 6.367], [10.32, 0.202, 13.328], [0.71, 8.19, 10.417], [1.318, 0.357, 6.304], [1.547, 7.996, 7.094], [1.521, 3.844, 9.716], [1.9, 3.818, 13.884], [7.603, 4.346, 12.122], [7.268, 7.373, 6.009], [4.265, 6.544, 6.69], [4.57, 0.171, 12.25], [5.257, 3.793, 6.702], [1.049, 0.831, 7.84], [7.069, 8.448, 11.584], [5.643, 7.14, 6.048], [7.098, 10.354, 5.773], [4.288, 1.843, 10.2], [2.087, 10.485, 10.589], [0.276, 7.023, 7.377], [0.219, 9.639, 14.393], [1.997, 5.982, 12.169], [0.225, 2.966, 9.212], [8.124, 0.929, 5.111], [9.666, 7.651, 10.74], [2.176, 2.148, 17.796], [0.331, 1.908, 21.458], [0.332, 7.163, 21.456], [5.584, 3.061, 21.88], [1.426, 5.502, 9.563], [5.885, 2.642, 15.374], [9.086, 8.313, 21.881], [9.083, 9.748, 20.352], [0.465, 1.014, 17.72], [9.186, 9.905, 18.249], [2.077, 8.311, 21.882], [7.331, 7.164, 21.461], [7.331, 0.659, 19.872], [3.831, 0.659, 19.87], [2.082, 4.497, 20.36], [5.582, 8.312, 21.889], [9.082, 5.87, 21.83], [7.786, 1.632, 15.905], [3.899, 2.328, 15.87], [2.067, 5.071, 18.257], [5.38, 8.767, 16.444], [2.136, 8.924, 16.422], [7.408, 0.7, 17.666], [0.64, 7.636, 17.012], [7.335, 3.385, 20.065], [3.832, 5.91, 19.874], [0.335, 5.902, 19.877], [3.775, 10.165, 16.281], [0.333, 3.376, 20.067], [3.831, 7.161, 21.461], [5.579, 0.621, 21.826], [2.081, 9.746, 20.351], [5.95, 0.938, 14.362], [0.332, 8.626, 20.058], [2.085, 5.869, 21.831], [5.583, 4.502, 20.355], [9.453, 8.427, 14.589], [3.933, 1.102, 17.66], [7.368, 9.435, 16.419], [5.581, 9.749, 20.357], [9.086, 4.499, 20.359], [7.22, 5.496, 17.674], [5.482, 4.654, 18.294], [9.088, 4.54, 18.189], [2.138, 3.446, 15.841], [5.563, 9.951, 18.185], [2.08, 3.058, 21.888], [8.876, 3.054, 14.162], [3.832, 3.384, 20.07], [0.316, 4.622, 16.177], [7.234, 4.158, 16.208], [3.936, 5.823, 17.656], [0.41, 2.126, 16.001], [9.081, 0.618, 21.825], [3.833, 8.632, 20.072], [0.331, 0.652, 19.873], [8.752, 6.857, 17.396], [5.782, 1.917, 17.492], [7.331, 5.911, 19.877], [9.149, 1.925, 17.948], [9.189, 8.62, 16.756], [9.082, 3.06, 21.885], [5.58, 5.87, 21.829], [1.932, 10.019, 18.148], [7.332, 1.915, 21.454], [0.22, 5.806, 17.735], [7.331, 8.633, 20.07], [2.08, 0.616, 21.823], [3.831, 1.911, 21.456], [9.157, 3.19, 16.28], [3.56, 7.695, 16.982], [1.651, 8.922, 14.432], [8.82, 7.15, 13.522], [3.582, 7.648, 10.394], [5.911, 6.898, 17.038], [7.289, 7.316, 12.744], [1.334, 0.676, 12.107], [8.642, 1.184, 13.92], [5.065, 4.171, 10.881], [2.095, 6.776, 10.611], [0.14, 10.06, 16.043]]}, "structure_after_r2SCAN": {"cell_angstrom": [10.5, 10.5, 27.0], "elements": "O O O O O O Si O O O O Si O Si O O O O O O Si Si O O O Si O O Si Si O O Si O O O Si Si O O O Si O Si O Si O O O O O Si Si Si O O Si Si O Si O Si O Si O O O Si O O O Si O Hf Hf O O Hf O Hf Hf O O Hf O O Hf O O O O O Hf Hf Hf O O O O O O Hf O Hf O O O Hf O Hf O Hf Hf Hf O O Hf O O O O O O Hf O O O O O O O O Hf O O O Hf Hf O O Hf Hf O O Ge O O O Li Li O Ge O", "tags": "011100101001001010101011100101000010110010110100011001110010010011011101122211221122222221111111222122221222111221111121211112221121122121222111111111111", "positions_angstrom": [[5.513, 0.102, 5.424], [10.144, 0.129, 9.456], [10.108, 4.48, 12.246], [5.934, 7.865, 10.549], [1.048, 9.253, 6.188], [4.401, 6.578, 8.312], [4.356, 3.331, 9.556], [0.268, 1.223, 5.383], [6.308, 2.091, 11.711], [9.171, 1.807, 7.369], [7.974, 6.078, 5.255], [5.982, 3.667, 12.065], [6.774, 4.021, 6.233], [9.333, 6.546, 7.997], [6.246, 0.159, 9.988], [2.059, 8.61, 8.502], [8.408, 8.759, 10.791], [5.366, 3.629, 8.315], [9.294, 6.586, 9.602], [2.837, 3.448, 8.875], [4.871, 7.758, 9.337], [8.251, 4.642, 6.034], [1.746, 3.513, 11.261], [6.757, 9.8, 12.537], [8.64, 5.578, 14.147], [6.03, 10.327, 8.438], [4.247, 4.987, 6.27], [4.974, 8.852, 14.277], [10.263, 1.562, 8.522], [1.165, 9.746, 9.572], [8.074, 7.434, 7.442], [4.642, 2.486, 6.016], [9.298, 1.867, 5.749], [9.106, 3.44, 5.312], [3.203, 5.003, 15.862], [2.879, 0.58, 5.923], [5.302, 1.017, 11.035], [8.715, 4.311, 13.061], [4.71, 0.629, 7.898], [7.489, 8.835, 5.328], [5.396, 3.72, 13.552], [4.408, 0.924, 6.308], [9.892, 7.135, 12.194], [5.36, 10.139, 13.402], [7.22, 0.104, 7.385], [1.227, 4.473, 12.492], [5.75, 8.758, 8.201], [9.016, 5.047, 7.423], [2.831, 7.26, 6.367], [10.083, 0.245, 13.162], [0.653, 8.211, 10.387], [1.318, 0.357, 6.304], [1.547, 7.996, 7.094], [1.51, 3.852, 9.699], [1.638, 3.834, 13.876], [7.462, 4.386, 12.013], [7.268, 7.373, 6.009], [4.265, 6.544, 6.69], [4.483, 0.088, 12.081], [5.257, 3.793, 6.702], [1.049, 0.831, 7.84], [6.992, 8.511, 11.582], [5.643, 7.14, 6.048], [7.098, 10.354, 5.773], [4.269, 1.838, 10.136], [2.038, 10.506, 10.584], [0.276, 7.023, 7.377], [-0.054, 9.69, 14.25], [1.878, 5.989, 12.153], [0.223, 2.972, 9.178], [8.124, 0.929, 5.111], [9.603, 7.695, 10.727], [1.846, 2.17, 17.7], [-0.012, 1.921, 21.281], [-0.012, 7.176, 21.279], [5.241, 3.074, 21.703], [1.414, 5.505, 9.524], [5.551, 2.667, 15.281], [8.742, 8.326, 21.704], [8.739, 9.761, 20.176], [0.131, 1.043, 17.574], [8.862, 9.929, 18.078], [1.733, 8.324, 21.706], [6.988, 7.178, 21.284], [6.988, 0.672, 19.695], [3.487, 0.672, 19.693], [1.738, 4.51, 20.183], [5.238, 8.325, 21.712], [8.738, 5.884, 21.653], [7.451, 1.665, 15.724], [3.56, 2.38, 15.798], [1.734, 5.013, 18.017], [5.059, 8.78, 16.289], [1.824, 8.951, 16.272], [7.083, 0.72, 17.49], [0.318, 7.673, 16.861], [6.992, 3.398, 19.888], [3.488, 5.923, 19.698], [-0.009, 5.915, 19.7], [3.456, 10.185, 16.098], [-0.01, 3.389, 19.89], [3.488, 7.174, 21.284], [5.235, 0.634, 21.65], [1.737, 9.759, 20.174], [5.514, 0.926, 14.318], [-0.012, 8.639, 19.881], [1.741, 5.882, 21.654], [5.24, 4.514, 20.178], [9.192, 8.484, 14.456], [3.598, 1.104, 17.505], [7.05, 9.454, 16.258], [5.238, 9.762, 20.18], [8.742, 4.512, 20.182], [6.89, 5.519, 17.51], [5.155, 4.667, 18.118], [8.754, 4.567, 18.02], [1.829, 3.546, 15.875], [5.224, 9.964, 18.015], [1.736, 3.071, 21.711], [8.695, 3.04, 14.003], [3.488, 3.397, 19.893], [-0.034, 4.683, 16.014], [6.926, 4.184, 16.046], [3.634, 5.866, 17.492], [0.106, 2.178, 15.896], [8.737, 0.631, 21.648], [3.489, 8.646, 19.895], [-0.012, 0.665, 19.696], [8.422, 6.883, 17.198], [5.46, 1.927, 17.367], [6.987, 5.924, 19.7], [8.801, 1.946, 17.782], [8.874, 8.652, 16.59], [8.738, 3.073, 21.708], [5.236, 5.883, 21.652], [1.615, 10.05, 17.981], [6.988, 1.928, 21.277], [-0.13, 5.847, 17.568], [6.987, 8.646, 19.893], [1.737, 0.629, 21.646], [3.487, 1.924, 21.279], [8.841, 3.213, 16.124], [3.241, 7.734, 16.845], [1.366, 8.959, 14.283], [8.688, 7.126, 13.44], [3.525, 7.634, 10.376], [5.58, 6.913, 16.881], [7.168, 7.311, 12.667], [1.166, 0.703, 12.047], [8.416, 1.216, 13.665], [4.966, 4.194, 10.838], [2.034, 6.775, 10.602], [-0.163, 10.117, 15.886]]}, "run_times": ["melt and quench of 2 cells with the learned potential PET-MAD, 64 runs (153 atoms): 1,897 to 5,195 s each on 4 vCPUs (AMD EPYC, Intel Xeon).", "r²SCAN relaxation, 127 runs (153 atoms): 91 to 842 s each on 16 vCPUs (AMD EPYC, Intel Xeon).", "HSE06 single point, 4 runs (153 atoms): 380 to 517 s each on 16 vCPUs (AMD EPYC)."]}